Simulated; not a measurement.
{"formula": "Ag5Zn6Ga", "space_group": "Immm", "property": "relaxed structure and formation energy", "method": {"name": "r²SCAN", "program": "dft", "known_error": "On alloys and other crystals with few anions or none in our tests, it missed measured formation enthalpies by 0.05 eV per atom and volumes by 1.5% on average. Its competing phases and elements may have used any of our builds. Put on one zero, their energies agreed within 0.13 meV per atom in nine of ten, but about one magnetic run in fifty ended in another state."}, "notes": ["The hull is built from a list of measured and predicted phases of these elements, in the same method. Most of those were relaxed by a learned potential and then loosely by DFT, which in a few left the potential's cell as it was.", "In our tests the cohesive energies of 22 transition metals missed by 0.4 eV per atom on average, and a compound carries its elements' errors in proportion.", "The states at the Fermi level are averaged over about 0.1 eV.", "A label such as Ag1 counts that element's sites, in the structure's order.", "The formation energy is relative to fcc Ag, hcp Zn and α-Ga.", "Our list of phases has no other structure of this formula, so none was compared."], "values": {"formation_energy_eV_per_atom": -0.005, "energy_above_hull_meV_per_atom": 42, "cohesive_energy_eV_per_atom": 2.17, "band_gap_eV": 0.0, "states_at_fermi_level_per_eV_per_atom": 0.23, "unenhanced_sommerfeld_coefficient_mJ_per_K2_per_mol_of_atoms": 0.53, "density_g_per_cm3": 8.93, "volume_Å3_per_atom": 15.52, "magnetic_order": "none", "dimensions_of_bonding": 3, "is_polar": false, "nearest_neighbours_Å": {"Zn–Ga": 2.72, "Ag–Zn": 2.74}, "neighbours": {"Ag1": "8 Zn (4 at 2.76 and 4 at 2.77 Å) and 4 Ag at 2.89 Å [cuboctahedron]", "Ag2": "8 Zn (4 at 2.74 and 4 at 2.76 Å), 2 Ag at 2.92 Å and 2 Ga at 2.93 Å [cuboctahedron]", "Ag3": "8 Zn (6 at 2.76 and 2 at 2.78 Å) and 4 Ag (2 at 2.89 and 2 at 2.92 Å) [cuboctahedron]", "Zn1": "2 Ga at 2.72 Å, 6 Ag (4 at 2.76 and 2 at 2.77 Å) and 4 Zn at 2.91 Å [cuboctahedron]", "Zn2": "7 Ag (2 at 2.74, 4 at 2.76 and 1 at 2.78 Å), 1 Ga at 2.74 Å and 4 Zn (2 at 2.91 and 2 at 2.93 Å) [cuboctahedron]", "Ga": "8 Zn (4 at 2.72 and 4 at 2.74 Å) and 4 Ag at 2.93 Å [cuboctahedron]"}, "lowest_mixture_of_other_formulas": [{"formula": "Ag6Zn7", "space_group": "R-3m", "share_of_atoms": 0.867, "formation_energy_eV_per_atom": -0.052, "structure_is_from": "Alexandria"}, {"formula": "Ga", "share_of_atoms": 0.083}, {"formula": "AgZn2", "space_group": "Fd-3m", "share_of_atoms": 0.05, "formation_energy_eV_per_atom": -0.048, "structure_is_by_analogy": true}], "energy_above_that_mixture_meV_per_atom": 42}, "structure": {"cell": {"a": 4.103, "b": 7.309, "c": 12.42}, "sites": [["Ag", "2a", 0, 0, 0], ["Ag", "4i", 0, 0, 0.3313], ["Ag", "4j", 0.5, 0, 0.1643], ["Zn", "4h", 0, 0.2454, 0.5], ["Zn", "8l", 0, 0.2518, 0.1658], ["Ga", "2d", 0.5, 0, 0.5]], "relaxed_in": "r²SCAN", "before_relaxation": {"source": "a calculated one from the Alexandria database", "space_group": "C2/m", "cell": {"a": 8.563, "b": 12.333, "c": 4.161, "beta": 117.43}, "sites": [["Ag", "2a", 0, 0, 0], ["Ag", "4g", 0, 0.3336, 0], ["Ag", "4h", 0, 0.1662, 0.5], ["Zn", "4i", 0.2477, 0, 0.7446], ["Zn", "8j", 0.2497, 0.3339, 0.7501], ["Ga", "2d", 0, 0.5, 0.5]]}}, "notes_on_the_results": {"notes": ["DFT reaches this structure both by itself and after a learned potential has taken the relaxation's first steps. No distortion of lower symmetry was looked for, except any that an order of spins or orbitals brings, so the crystal may be unstable against one.", "The crystal's relaxation began in space group C2/m with 12 atoms in the primitive cell, and ended within 0.03 Å of the higher symmetry of space group Immm.", "No lower state came from starting with parallel spins."]}, "run_times": {"relaxation_and_ground_state": ["The learned potential PET-MAD, first guess at the structure, which DFT may not use (12 atoms): 19 s on 4 vCPUs (AMD EPYC).", "r²SCAN single point, 6 runs (12 atoms): from 14 s (192 k-points, light settings) to 31 s (480 k-points) on 4 vCPUs, summing to 2.2 min.", "r²SCAN relaxation, 5 runs (12 atoms): from 9 s (72 k-points, 6 steps) to 41 s (192 k-points, 17 steps) on 16 vCPUs (AMD EPYC), summing to 1.9 min.", "r²SCAN single point with band energies (12 atoms, 240 k-points, bands at 192 k-points): 15 s on 16 vCPUs (AMD EPYC).", "Together these used 45 vCPU-minutes."]}}